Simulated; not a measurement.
{"series": "On fluorinated monoclinic ZrO₂(-111), with 18.0 F per nm², AlL₃ hands one L to one Zr atom, and leaves with one of the surface's halogen atoms", "what_changes": "the ligand L", "about": "These values are gathered from the members' own records, and the series may have further members that aren't given here. A pair of members is compared in the methods that have both. The methods disagree on it if two put it in opposite orders, each by more than any stated margin, and it's otherwise too close to tell if one is within that margin. Signs are counted likewise. A percentage is null where the mean size is within the margin. Agreement between methods doesn't show that they're right.", "quantities": [{"quantity": "the largest rise on the whole way from the reactants to the products, any desorption included, in eV", "methods_and_checks": ["A model of a step in thermal atomic layer etching. Materials and reagents are varied systematically, so this pair needn't be a known or workable etch. A star marks what is bound to the surface. Each gas is the one written molecule, though some would condense or form dimers, as those of Al and Ga do strongly. Plane-wave PAW DFT on slabs in the DFT code, with no zero-point terms. A learned potential proposed the structures, r²SCAN+rVV10 converged them, and any other method is a single point on those. This sort missed our check against the temperatures at which chlorosilanes begin to exchange Cl for F on fluoride powders, which tests only an order. Over 14 cases, the path's highest point over the free reagent in r²SCAN+rVV10 put 16 of 22 like pairs (73%) in the measured order, where the mark was 75% and chance gives 50%. No other reagent or sort of surface was tested. Si(CH₃)₄, which doesn't react, lay above SiCl₄ on 5 of the 5 fluorides that have both values, where the mark was 5 of 6. No single step's measured barrier was found. RPBE has no dispersion term, so can put a state that dispersion binds, as it does a large adsorbed molecule, far too high. The methods' agreement is therefore also counted without it. A search with twice the effort and another seed led DFT to a highest saddle or a product over 0.1 eV lower in 8 of 28 repeated cases (by up to 1.19 eV), and to another sort of outcome in 3. On bare oxides alone, it found a lower one in 4 of 7. "], "members": [{"member": "Cl", "note": "F* + AlCl₃ → Cl* + AlFCl₂. Al goes to a bridging F of the same Zr atom. The path starts after a move of one of the surface's F, whose barrier is unknown. In r²SCAN+rVV10 this path's own products lie 1.0 eV above the saddle. It's on the prepared surface, which can rebuild to a lower form. In r²SCAN+rVV10 it is the leaving molecule's desorption (with any later settling of the surface), after the exchange, from the most strongly bound state that a separate search found, into which no path was calculated. Along the path alone it's 1.67 eV. Its own record lists a doubt.", "r²SCAN+rVV10": 1.94, "HSE06-D3(BJ)": 1.97, "rev-vdW-DF2": 1.55, "RPBE": 1.18, "ωB97M-V": 1.95}, {"member": "C₂H₅", "note": "F* + Al(C₂H₅)₃ → C₂H₅* + AlF(C₂H₅)₂. Al goes to a terminal F of the same Zr atom. The Al–F bond is already made at the path's start, and its forming may have a barrier. In r²SCAN+rVV10 this path's own products lie 0.6 eV above the saddle. It's on the prepared surface, which can rebuild to a lower form. In r²SCAN+rVV10 it is the leaving molecule's desorption (with any later settling of the surface), after the exchange, from the most strongly bound state that a separate search found, into which no path was calculated. Along the path alone it's 1.52 eV. Its own record lists a doubt.", "r²SCAN+rVV10": 2.01, "HSE06-D3(BJ)": 2.12, "rev-vdW-DF2": 1.66, "RPBE": 1.0}], "agreement": {"margin": 0.03, "all methods but RPBE": {"on_each_member's_sign": {"agree": 2, "disagree": 0}, "on_each_pair's_order": {"agree": 1, "disagree": 0}}, "all methods": {"on_each_member's_sign": {"agree": 2, "disagree": 0}, "on_each_pair's_order": {"agree": 0, "disagree": 1}}, "HSE06-D3(BJ) against r²SCAN+rVV10": {"on_each_member's_sign": {"agree": 2, "disagree": 0}, "on_each_pair's_order": {"agree": 1, "disagree": 0}, "mean_difference": 0.07, "mean_absolute_difference_as_percent_of_the_mean_size": 3.5, "mean_absolute_difference_in_changes_between_members_as_percent_of_their_mean_size": 114.3}, "rev-vdW-DF2 against r²SCAN+rVV10": {"on_each_member's_sign": {"agree": 2, "disagree": 0}, "on_each_pair's_order": {"agree": 1, "disagree": 0}, "mean_difference": -0.37, "mean_absolute_difference_as_percent_of_the_mean_size": 18.7, "mean_absolute_difference_in_changes_between_members_as_percent_of_their_mean_size": 57.1}, "RPBE against r²SCAN+rVV10": {"on_each_member's_sign": {"agree": 2, "disagree": 0}, "on_each_pair's_order": {"agree": 0, "disagree": 1}, "mean_difference": -0.885, "mean_absolute_difference_as_percent_of_the_mean_size": 44.8, "mean_absolute_difference_in_changes_between_members_as_percent_of_their_mean_size": 357.1}}}, {"quantity": "the saddle's energy from the gas, in eV", "methods_and_checks": ["A model of a step in thermal atomic layer etching. Materials and reagents are varied systematically, so this pair needn't be a known or workable etch. A star marks what is bound to the surface. Each gas is the one written molecule, though some would condense or form dimers, as those of Al and Ga do strongly. Plane-wave PAW DFT on slabs in the DFT code, with no zero-point terms. A learned potential proposed the structures, r²SCAN+rVV10 converged them, and any other method is a single point on those. This sort missed our check against the temperatures at which chlorosilanes begin to exchange Cl for F on fluoride powders, which tests only an order. Over 14 cases, the path's highest point over the free reagent in r²SCAN+rVV10 put 16 of 22 like pairs (73%) in the measured order, where the mark was 75% and chance gives 50%. No other reagent or sort of surface was tested. Si(CH₃)₄, which doesn't react, lay above SiCl₄ on 5 of the 5 fluorides that have both values, where the mark was 5 of 6. No single step's measured barrier was found. RPBE has no dispersion term, so can put a state that dispersion binds, as it does a large adsorbed molecule, far too high. The methods' agreement is therefore also counted without it. A search with twice the effort and another seed led DFT to a highest saddle or a product over 0.1 eV lower in 8 of 28 repeated cases (by up to 1.19 eV), and to another sort of outcome in 3. On bare oxides alone, it found a lower one in 4 of 7. "], "members": [{"member": "Cl", "note": "F* + AlCl₃ → Cl* + AlFCl₂. Al goes to a bridging F of the same Zr atom. The path starts after a move of one of the surface's F, whose barrier is unknown. In r²SCAN+rVV10 this path's own products lie 1.0 eV above the saddle. It's on the prepared surface, which can rebuild to a lower form. Its own record lists a doubt.", "r²SCAN+rVV10": -0.8, "HSE06-D3(BJ)": -0.78, "rev-vdW-DF2": -0.39, "RPBE": 1.18, "ωB97M-V": -0.84}, {"member": "C₂H₅", "note": "F* + Al(C₂H₅)₃ → C₂H₅* + AlF(C₂H₅)₂. Al goes to a terminal F of the same Zr atom. The Al–F bond is already made at the path's start, and its forming may have a barrier. In r²SCAN+rVV10 this path's own products lie 0.6 eV above the saddle. It's on the prepared surface, which can rebuild to a lower form. Its own record lists a doubt. ", "r²SCAN+rVV10": -0.57, "HSE06-D3(BJ)": -0.67, "rev-vdW-DF2": -0.35, "RPBE": 1.0}], "agreement": {"margin": 0.03, "all methods but RPBE": {"on_each_member's_sign": {"agree": 2, "disagree": 0}, "on_each_pair's_order": {"agree": 1, "disagree": 0}}, "all methods": {"on_each_member's_sign": {"agree": 0, "disagree": 2}, "on_each_pair's_order": {"agree": 0, "disagree": 1}}, "HSE06-D3(BJ) against r²SCAN+rVV10": {"on_each_member's_sign": {"agree": 2, "disagree": 0}, "on_each_pair's_order": {"agree": 1, "disagree": 0}, "mean_difference": -0.04, "mean_absolute_difference_as_percent_of_the_mean_size": 8.8, "mean_absolute_difference_in_changes_between_members_as_percent_of_their_mean_size": 52.2}, "rev-vdW-DF2 against r²SCAN+rVV10": {"on_each_member's_sign": {"agree": 2, "disagree": 0}, "on_each_pair's_order": {"agree": 1, "disagree": 0}, "mean_difference": 0.315, "mean_absolute_difference_as_percent_of_the_mean_size": 46.0, "mean_absolute_difference_in_changes_between_members_as_percent_of_their_mean_size": 82.6}, "RPBE against r²SCAN+rVV10": {"on_each_member's_sign": {"agree": 0, "disagree": 2}, "on_each_pair's_order": {"agree": 0, "disagree": 1}, "mean_difference": 1.77, "mean_absolute_difference_as_percent_of_the_mean_size": 259.1, "mean_absolute_difference_in_changes_between_members_as_percent_of_their_mean_size": 178.3}}}, {"quantity": "the adsorption energy, in eV", "methods_and_checks": ["A model of a step in thermal atomic layer etching. Materials and reagents are varied systematically, so this pair needn't be a known or workable etch. A star marks what is bound to the surface. Each gas is the one written molecule, though some would condense or form dimers, as those of Al and Ga do strongly. Plane-wave PAW DFT on slabs in the DFT code, with no zero-point terms. A learned potential proposed the structures, r²SCAN+rVV10 converged them, and any other method is a single point on those. This sort missed our check against the temperatures at which chlorosilanes begin to exchange Cl for F on fluoride powders, which tests only an order. Over 14 cases, the path's highest point over the free reagent in r²SCAN+rVV10 put 16 of 22 like pairs (73%) in the measured order, where the mark was 75% and chance gives 50%. No other reagent or sort of surface was tested. Si(CH₃)₄, which doesn't react, lay above SiCl₄ on 5 of the 5 fluorides that have both values, where the mark was 5 of 6. No single step's measured barrier was found. RPBE has no dispersion term, so can put a state that dispersion binds, as it does a large adsorbed molecule, far too high. The methods' agreement is therefore also counted without it. A search with twice the effort and another seed led DFT to a highest saddle or a product over 0.1 eV lower in 8 of 28 repeated cases (by up to 1.19 eV), and to another sort of outcome in 3. On bare oxides alone, it found a lower one in 4 of 7. "], "members": [{"member": "Cl", "note": "F* + AlCl₃ → Cl* + AlFCl₂. The gas is bound as an adduct, by its Al to the surface's F. It's on the prepared surface, which can rebuild to a lower form. Its own record lists a doubt.", "r²SCAN+rVV10": -1.5, "HSE06-D3(BJ)": -1.56, "rev-vdW-DF2": -1.13, "RPBE": 0.21, "ωB97M-V": -1.56}, {"member": "C₂H₅", "note": "F* + Al(C₂H₅)₃ → C₂H₅* + AlF(C₂H₅)₂. The gas is bound as an adduct, by its Al to the surface's F. It's on the prepared surface, which can rebuild to a lower form. Its own record lists a doubt. In the adsorbed complex, from which the barrier counts, F131 has swung 2.7 Å aside to bridge to Zr103, and a C₂H₅ already bridges to the reacting atom, with its Al–C bond 17% longer than in the gas. The barrier includes undoing both. No path straight on from that complex was calculated, so the exchange may be easier. ", "r²SCAN+rVV10": -1.2, "HSE06-D3(BJ)": -1.28, "rev-vdW-DF2": -0.86, "RPBE": 0.79}], "agreement": {"margin": 0.03, "all methods but RPBE": {"on_each_member's_sign": {"agree": 2, "disagree": 0}, "on_each_pair's_order": {"agree": 1, "disagree": 0}}, "all methods": {"on_each_member's_sign": {"agree": 0, "disagree": 2}, "on_each_pair's_order": {"agree": 1, "disagree": 0}}, "HSE06-D3(BJ) against r²SCAN+rVV10": {"on_each_member's_sign": {"agree": 2, "disagree": 0}, "on_each_pair's_order": {"agree": 1, "disagree": 0}, "mean_difference": -0.07, "mean_absolute_difference_as_percent_of_the_mean_size": 5.2, "mean_absolute_difference_in_changes_between_members_as_percent_of_their_mean_size": 6.7}, "rev-vdW-DF2 against r²SCAN+rVV10": {"on_each_member's_sign": {"agree": 2, "disagree": 0}, "on_each_pair's_order": {"agree": 1, "disagree": 0}, "mean_difference": 0.355, "mean_absolute_difference_as_percent_of_the_mean_size": 26.3, "mean_absolute_difference_in_changes_between_members_as_percent_of_their_mean_size": 10.0}, "RPBE against r²SCAN+rVV10": {"on_each_member's_sign": {"agree": 0, "disagree": 2}, "on_each_pair's_order": {"agree": 1, "disagree": 0}, "mean_difference": 1.85, "mean_absolute_difference_as_percent_of_the_mean_size": 137.0, "mean_absolute_difference_in_changes_between_members_as_percent_of_their_mean_size": 93.3}}}, {"quantity": "the reaction energy, in eV", "methods_and_checks": ["A model of a step in thermal atomic layer etching. Materials and reagents are varied systematically, so this pair needn't be a known or workable etch. A star marks what is bound to the surface. Each gas is the one written molecule, though some would condense or form dimers, as those of Al and Ga do strongly. Plane-wave PAW DFT on slabs in the DFT code, with no zero-point terms. A learned potential proposed the structures, r²SCAN+rVV10 converged them, and any other method is a single point on those. This sort missed our check against the temperatures at which chlorosilanes begin to exchange Cl for F on fluoride powders, which tests only an order. Over 14 cases, the path's highest point over the free reagent in r²SCAN+rVV10 put 16 of 22 like pairs (73%) in the measured order, where the mark was 75% and chance gives 50%. No other reagent or sort of surface was tested. Si(CH₃)₄, which doesn't react, lay above SiCl₄ on 5 of the 5 fluorides that have both values, where the mark was 5 of 6. No single step's measured barrier was found. RPBE has no dispersion term, so can put a state that dispersion binds, as it does a large adsorbed molecule, far too high. The methods' agreement is therefore also counted without it. A search with twice the effort and another seed led DFT to a highest saddle or a product over 0.1 eV lower in 8 of 28 repeated cases (by up to 1.19 eV), and to another sort of outcome in 3. On bare oxides alone, it found a lower one in 4 of 7. "], "members": [{"member": "Cl", "note": "F* + AlCl₃ → Cl* + AlFCl₂. It's on the prepared surface, which can rebuild to a lower form. Its own record lists a doubt.", "r²SCAN+rVV10": 0.17, "HSE06-D3(BJ)": 0.12, "rev-vdW-DF2": 0.15, "RPBE": 0.33, "ωB97M-V": 0.17}, {"member": "C₂H₅", "note": "F* + Al(C₂H₅)₃ → C₂H₅* + AlF(C₂H₅)₂. It's on the prepared surface, which can rebuild to a lower form. Its own record lists a doubt.", "r²SCAN+rVV10": 0.07, "HSE06-D3(BJ)": 0.01, "rev-vdW-DF2": 0.09, "RPBE": 0.38}], "agreement": {"margin": 0.03, "all methods but RPBE": {"on_each_member's_sign": {"agree": 1, "disagree": 0, "too_close_to_tell": 1}, "on_each_pair's_order": {"agree": 1, "disagree": 0}}, "all methods": {"on_each_member's_sign": {"agree": 1, "disagree": 0, "too_close_to_tell": 1}, "on_each_pair's_order": {"agree": 0, "disagree": 1}}, "HSE06-D3(BJ) against r²SCAN+rVV10": {"on_each_member's_sign": {"agree": 1, "disagree": 0, "too_close_to_tell": 1}, "on_each_pair's_order": {"agree": 1, "disagree": 0}, "mean_difference": -0.055, "mean_absolute_difference_as_percent_of_the_mean_size": 45.8, "mean_absolute_difference_in_changes_between_members_as_percent_of_their_mean_size": 10.0}, "rev-vdW-DF2 against r²SCAN+rVV10": {"on_each_member's_sign": {"agree": 2, "disagree": 0}, "on_each_pair's_order": {"agree": 1, "disagree": 0}, "mean_difference": 0.0, "mean_absolute_difference_as_percent_of_the_mean_size": 16.7, "mean_absolute_difference_in_changes_between_members_as_percent_of_their_mean_size": 40.0}, "RPBE against r²SCAN+rVV10": {"on_each_member's_sign": {"agree": 2, "disagree": 0}, "on_each_pair's_order": {"agree": 0, "disagree": 1}, "mean_difference": 0.235, "mean_absolute_difference_as_percent_of_the_mean_size": 195.8, "mean_absolute_difference_in_changes_between_members_as_percent_of_their_mean_size": 150.0}}}]}